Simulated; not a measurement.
{"capacitor": "A film of tetragonal (P4₂/nmc) HfO₂ (100), 8 cation planes thick, at the polar bulk's lattice, between Ni(001) electrodes", "model": "It's a periodic stack at 0 K, which starts as one domain with abrupt, coherent interfaces, though the search may move their outermost anions. One slab of the electrode joins the film's top to the next image's bottom, which shorts the capacitor. The cell's area is 52.3 Å², each plane has 4 of the film's cations, and the electrodes are strained onto it. Below, the bulk is a crystal that is held at the film's lattice in the plane, and relaxed across it. Unless a change is named, the film starts stoichiometric, with each face ending in half of a plane of O, one for each outermost cation. The face's indices are those of the fluorite's cube, and the fourfold axis lies in the plane, along the polar bulk's long axis. Polarisation is counted from the cubic fluorite's, with every O kept between its two planes of cations.", "method": "Plane-wave PAW DFT in VASP 6.6.1 at 520 eV, with 4 irreducible k-points, Gaussian smearing of 0.15 eV and collinear spin. For each face the learned potential PET-MAD proposed structures, from a basin-hopping search of the registry and the outermost atoms' places, at one orientation of the electrode. Where it found several low ones, they were ranked by three DFT steps each, in a film of 6 cation planes whose middle was held as in the bulk. The whole stack's atoms and its third cell vector were then relaxed in r²SCAN+rVV10, with PET-MAD proposing the steps. Every other method is a single point on that structure. A barrier is the distance from the Fermi level to the film's band edge, extrapolated to its outermost cations along the straight line of the electrostatic potential at its middle's atoms, whose slope is the field. In a polar (001) fluorite that line is fitted with a tail from each face, which falls to 31% a plane, so its field is the one that the middle would have without the faces' distortions. r²SCAN+rVV10's edges are those of a crystal that repeats the film's middle, on a Γ-centred mesh and without spin–orbit coupling. Each other method's edges are those, moved by its difference from r²SCAN+rVV10 in the bulk. r²SCAN+rVV10, PBEsol, LDA and RPBE, whose gaps are too small, are each self-consistent in the whole stack. The values with HSE06's edges keep r²SCAN+rVV10's potential and Fermi level in the stack. The polarisation is the Berry phase of the crystal that repeats the middle, and the displacement field adds the electrons' response to the film's field, by PBEsol's optical permittivity. A layer's offset is null where it lacks a fifth or more of the bulk's anions. A contact is a pair within 1.2 times the sum of its covalent radii, and isn't a bond where anions lie between two metals.", "known_errors": "These ideal interfaces miss our marks against measured ones, which are rough, oxidised and full of defects. Our 52 barriers with HSE06's edges are a mean of 0.6 eV (28%) off, counting three that we couldn't calculate as wholly wrong, and their changes between electrodes 0.47 eV (94%), with 71% of signs right. In GaN the Fermi level always came out too near the valence band, by up to 1.2 eV. In our own tests, HSE06 in the whole stack differed from its edges alone by a mean of 0.15 eV, and by up to 0.7 (25%). An electrode twice as thick moved two stacks' barriers by up to 0.07 eV (3%), and Quantum ESPRESSO matched VASP's PBEsol barriers to a mean of 0.01 eV (under 1%). These energies have no measured values to be checked against. Faces of nearly the same energy can have very different barriers, and the search can miss a lower one. Between HfO₂, Hf₀.₅Zr₀.₅O₂ and ZrO₂ on one electrode, beyond the usual shift between those films, 30% of the barriers differed by over 0.25 eV (14% of their mean), and the worst by 2.5 eV, which can reverse the change on switching. So such a difference may come from the face that was found, and not from the film or electrode.", "numerical_checks": "The relaxation took 7 DFT points, and left a largest force of 0.022 eV/Å. A finer k-mesh moves PBEsol's barriers by up to 0.002 eV (0.0% of its gap), and the voltage across the film from -0.001 to -0.001 V.", "the_film's_bulk": {"lattice": "held at the film's in the plane", "atoms_in_its_cell": 12, "that_cell's_r²SCAN+rVV10_edges_A": [5.221, 5.012, 5.038], "angles_deg": [90.0, 90.0, 90.0], "gaps_eV": {"r²SCAN+rVV10": 5.2, "PBEsol": 4.57, "LDA": 4.48, "RPBE": 4.8, "TASK": 6.04, "HSE06": 6.28}, "the_polar_phase's_r²SCAN+rVV10_polarisation_across_the_film_uC_per_cm2": 54.8, "its_PBEsol_optical_permittivity": 5.0}, "the_electrodes": {"crystal": "fcc Ni", "face": "Ni(001)", "r²SCAN+rVV10_bulk_a_b_c_A": [3.469, 3.469, 3.469], "principal_strains_to_fit_the_film_percent": [0.4, -3.7], "atomic_planes": 6, "atoms_in_its_first_plane": {"Ni": 9}}, "against_the_polar_film": {"about": "Both capacitors have the same atoms and the polar bulk's lattice in the plane, and each has its own lowest interfaces.", "this_film": "It stays tetragonal.", "the_polar_film": "It stays polar, with 107% of the bulk's polarisation across its middle.", "energy_over_the_polar_capacitor_meV_per_formula_unit": {"r²SCAN+rVV10": 104.0, "PBEsol": 105.0, "LDA": 106.0, "RPBE": 95.0, "the_methods_agree_in_sign": "yes", "PBEsol_on_a_finer_k-mesh": 107.0}, "the_same_for_the_bulk_crystals_in_that_plane_meV_per_formula_unit": {"r²SCAN+rVV10": 90.0, "PBEsol": 83.0, "LDA": 81.0, "RPBE": 84.0}, "what_the_two_interfaces_and_the_field_add_to_that_difference_J_per_m2": {"r²SCAN+rVV10": 0.13, "PBEsol": 0.22, "LDA": 0.24, "RPBE": 0.1}}, "the_film": {"outcome": "It stays tetragonal.", "between_the_outermost_cation_planes_A": 17.54, "barriers_at_the_bottom_and_top_eV": {"HSE06's edges on r²SCAN+rVV10's line-up": {"for_electrons": [1.85, 1.85], "for_holes": [4.43, 4.44]}, "r²SCAN+rVV10": {"for_electrons": [1.47, 1.47], "for_holes": [3.73, 3.73]}, "PBEsol": {"for_electrons": [1.29, 1.28], "for_holes": [3.29, 3.29]}, "LDA": {"for_electrons": [1.22, 1.22], "for_holes": [3.26, 3.26]}, "RPBE": {"for_electrons": [1.42, 1.42], "for_holes": [3.38, 3.38]}, "PBEsol_on_a_finer_k-mesh": {"for_electrons": [1.29, 1.29], "for_holes": [3.28, 3.29]}}, "upward_field_in_the_film_MV_per_cm": {"r²SCAN+rVV10": 0.0, "PBEsol": 0.0, "LDA": 0.0, "RPBE": 0.0}, "r²SCAN+rVV10_in_the_middle": {"upward_polarisation_of_its_structure_at_no_field_uC_per_cm2": 0.0, "upward_displacement_field_uC_per_cm2": 0.0, "strain_across_the_film_percent": 0.1}, "r²SCAN+rVV10_cation_planes_from_the_bottom": {"height_A": [0.0, 2.44, 4.98, 7.51, 10.03, 12.56, 15.11, 17.54], "cations'_offset_above_their_layer's_anions_A": [null, -0.01, 0.0, 0.0, 0.0, 0.0, 0.01, null], "that_offset_in_the_bulk_A": [0.0, 0.0, 0.0, 0.0, 0.0, 0.0, 0.0, 0.0], "states_at_the_Fermi_level_per_eV_and_cation": [0.07, 0.005, 0.00055, 6.5e-05, 6.6e-05, 0.00055, 0.005, 0.07], "cations'_mean_Bader_charge_e": [2.48, 2.66, 2.66, 2.66, 2.66, 2.66, 2.66, 2.48]}, "r²SCAN+rVV10_interfaces": {"bottom": {"outermost_cations_to_the_electrode's_first_plane_A": 2.58, "that_plane's_buckling_A": 0.26, "outermost_non-metals'_heights_beyond_those_cations_A": {"O": [1.04, 1.04, 1.04, 1.07]}, "contacts_from_the_film_to_the_electrode": [{"pair": "O–Ni", "per_nm2": 15.3, "shortest_and_mean_A": [1.94, 1.99]}, {"pair": "Hf–Ni", "per_nm2": 30.6, "shortest_and_mean_A": [2.72, 3.19]}], "Bader_charge_of_the_electrode's_nearer_half_e_per_nm2": 0.95, "outermost_non-metals'_mean_Bader_charges_e": {"O": -1.25}, "mean_moment_in_the_electrode's_first_plane_muB": 0.73, "search": "PET-MAD relaxed 192 structures, and DFT tried 4. In J/m² over the chosen one they had 0.08, 0.00, 0.06, 0.12 in r²SCAN+rVV10, roughly, and -0.04, 0.00, 0.02, 0.02 on PET-MAD."}, "top": {"outermost_cations_to_the_electrode's_first_plane_A": 2.58, "that_plane's_buckling_A": 0.26, "outermost_non-metals'_heights_beyond_those_cations_A": {"O": [1.04, 1.04, 1.04, 1.08]}, "contacts_from_the_film_to_the_electrode": [{"pair": "O–Ni", "per_nm2": 15.3, "shortest_and_mean_A": [1.94, 1.99]}, {"pair": "Hf–Ni", "per_nm2": 30.6, "shortest_and_mean_A": [2.72, 3.19]}], "Bader_charge_of_the_electrode's_nearer_half_e_per_nm2": 0.96, "outermost_non-metals'_mean_Bader_charges_e": {"O": -1.25}, "mean_moment_in_the_electrode's_first_plane_muB": 0.72, "search": "PET-MAD relaxed 192 structures, and DFT tried 4. In J/m² over the chosen one they had 0.07, 0.00, 0.05, 0.03 in r²SCAN+rVV10, roughly, and -0.04, 0.00, 0.02, 0.03 on PET-MAD."}}, "r²SCAN+rVV10_structure": {"formula": "O64Hf32Ni54", "cell_A": [[5.221, 5.012, 0.0], [-5.221, 5.012, 0.0], [1.731, 2.416, 31.593]], "only_these_atoms_are_printed": "those from 0.7 Å inside the outermost cations' planes to 3.7 Å outside", "atoms_x_y_z_A": "Ni -1.77 5.84 -2.71; Ni -3.45 4.21 -2.71; Ni 0.03 4.20 -2.60; Ni -1.77 2.46 -2.60; Ni 1.77 2.57 -2.59; Ni -0.03 0.83 -2.59; Ni 1.76 5.82 -2.51; Ni 3.45 4.24 -2.50; Ni 0.00 7.53 -2.45; O -1.07 3.51 -1.07; O 1.06 8.54 -1.04; O -1.05 6.53 -1.04; O 1.07 1.53 -1.04; Hf -2.60 2.63 -0.01; Hf -2.60 7.42 0.00; Hf -0.12 5.03 0.00; Hf -5.07 5.03 0.02; Hf 0.14 7.44 17.52; Hf 2.61 5.05 17.54; Hf -0.13 2.43 17.55; Hf -2.61 4.83 17.56; O 1.05 8.94 18.58; O 1.07 5.92 18.58; O 4.16 5.94 18.59; O -1.07 3.96 18.62; Ni -0.01 9.94 19.99; Ni -1.77 8.22 20.04; Ni -3.48 6.66 20.05; Ni 1.76 4.87 20.13; Ni -0.03 6.62 20.13; Ni -1.79 5.01 20.14; Ni 0.01 3.26 20.15; Ni 1.76 8.26 20.25; Ni 3.44 6.63 20.25"}}, "run_times": ["r²SCAN+rVV10 relaxation of the film's bulk crystal in VASP, 2 runs (12 atoms): 265 to 678 s each on 32 vCPUs (AMD EPYC).", "r²SCAN+rVV10, PBEsol, LDA, RPBE, TASK band edges of the film's bulk crystal in VASP, 2 runs (12 atoms): 100 to 105 s each on 32 vCPUs (AMD EPYC).", "HSE06 band edges of the film's bulk crystal in VASP, 2 runs (12 atoms): 1,671 to 2,167 s each on 32 vCPUs (AMD EPYC).", "r²SCAN+rVV10 Berry phases and PBEsol optical permittivity of the film's bulk crystal in VASP (12 atoms): 1,045 s on 32 vCPUs (AMD EPYC).", "r²SCAN+rVV10 relaxation of an electrode's bulk crystal in VASP (4 atoms): 412 s on 16 vCPUs (AMD EPYC).", "search for an interface's structure with the learned potential PET-MAD, 4 runs (102 atoms): 519 to 773 s each on 32 vCPUs (AMD EPYC).", "first relaxation of a capacitor with the learned potential PET-MAD, 16 runs (126 to 150 atoms): 16 to 31 s each on 8 vCPUs (AMD EPYC, Intel Xeon).", "r²SCAN+rVV10 relaxation of a capacitor in VASP, with steps from PET-MAD, 17 runs (126 to 150 atoms): 5,248 to 18,231 s each on 32 vCPUs (AMD EPYC, Intel Xeon).", "r²SCAN+rVV10 single point of a capacitor in VASP, with Bader charges by critic2, 2 runs (150 atoms): 5,688 to 8,435 s each on 32 vCPUs (AMD EPYC, Intel Xeon).", "PBEsol, LDA, RPBE single points of a capacitor in VASP, 2 runs (150 atoms): 5,050 to 7,283 s each on 32 vCPUs (AMD EPYC).", "PBEsol single point of a capacitor in VASP, 2 runs (150 atoms): 5,102 to 6,665 s each on 32 vCPUs (AMD EPYC).", "single points of a capacitor in VASP, with no result, 2 runs: 5,361 to 6,976 s each on 32 vCPUs (AMD EPYC, Intel Xeon).", "r²SCAN+rVV10 band edges and Berry phase of a crystal that repeats the film's middle in VASP, 2 runs (12 atoms): 105 to 116 s each on 32 vCPUs (AMD EPYC)."]}